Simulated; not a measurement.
{"formula": "SrCa2Te3", "space_group": "Immm", "property": "point defect", "of": {"defect": "interstitial H"}, "method": {"name": "r²SCAN+rVV10 supercell at one k-point, searched from several starting structures in PBEsol, corrected for its size, and set against HSE06's band edges", "program": "VASP 6.6.1, with our DFT code for the band edges and the permittivity, and pydefect 0.10.1 for the correction", "known_error": "Hydrogen's levels were 0.07 eV from measured ones on average in eight semiconductors; formation energies were 0.5 eV off for Schottky and Frenkel pairs, nearly all in halides, and a like calculation of neutral oxygen vacancies was 0.8 eV off."}, "notes": ["Charges from +1 to −1 were calculated, in a supercell of 48 atoms whose images lie 11.2 Å apart. There, at one mean-value k-point, away from Γ, VASP relaxed twelve defect structures with PBEsol, and then, with r²SCAN+rVV10, the best at each charge that the defect held. A relaxation stops, often at its first step in the second functional, once it is predicted to gain under 4 meV more in the first or 8 meV in the second, and that gain is counted. One that runs out of steps may have up to 50 meV left. The size correction (after Kumagai and Oba) uses a static permittivity of 11.0 to 11.6 by axis.", "H₂ is taken as no richer than at 1000 K and 1 bar, and all else is at 0 K.", "Only its likeliest places were calculated, so a lower one may have been missed. Only the nearest neighbours are listed, so longer bonds may be left out.", "The remaining notes are on the crystal's structure and ground state.", "The gap in r²SCAN+rVV10 is typically 20 to 30% too narrow, by our tests.", "With spin–orbit coupling a gap in r²SCAN+rVV10 is usually too narrow, so it needn't be nearer the real one than the gap without."], "values": {"host_band_gap_eV": 2.33, "stable_charges": [1, -1], "transition_levels": [{"charges": "+1/-1", "above_valence_band_eV": 1.05, "below_conduction_band_eV": 1.28}], "formation_energy_with_fermi_level_at_valence_band_top_eV": {"+1": 1.09, "-1": 3.19}, "formation_energy_with_fermi_level_in_mid_gap_eV": 2.03, "growth_for_these_energies": {"favours_the_defect": "most", "chemical_potentials_from_elements_at_0_K_eV": {"H": -0.71}, "in_equilibrium_with": ["H₂ gas at 1000 K and 1 bar"]}}, "structure": {"cell": {"a": 4.561, "b": 6.472, "c": 13.688}, "sites": [["Sr", "2a", 0, 0, 0], ["Ca", "4i", 0, 0, 0.3345], ["Te", "2d", 0.5, 0, 0.5], ["Te", "4j", 0.5, 0, 0.1738]], "relaxed_in": "r²SCAN+rVV10", "starting_structure": "a calculated one from the Alexandria database"}, "ground_state": {"method": "r²SCAN+rVV10", "program": "our DFT code", "energy_above_hull_meV_per_atom": 11, "magnetic_order": "none"}, "notes_on_the_results": {"notes": ["Aligned by the mean electrostatic potential, HSE06's valence-band top lies 0.24 eV below r²SCAN+rVV10's, and its conduction-band bottom 0.16 eV above r²SCAN+rVV10's, whose gap is 1.92 eV with the supercell's settings. These values leave out spin–orbit coupling, which narrows the ground state's gap by 0.27 eV. Unless it is said below, a deep level stays put while those edges move, so its depth changes by that edge's shift.", "The level (+1/−1) takes more than one electron at once (negative U), and there the charge 0 lies 0.21 eV higher with its hole self-trapped (and its self-interaction taken out).", "At a charge of +1, it has 2 Te at 1.88 to 2.29 Å. At a charge of −1, it has 2 Ca at 2.40 Å and 2 Sr at 2.55 Å.", "The following capture's numbers are only for information, and aren't settled, since one of its two states is never stable. At a charge of 0 the defect can capture an electron from the conduction-band bottom, which frees 1.49 eV. The atoms then move, by 4.6 amu^½ Å in mass-weighted distance, and give 0.65 eV to phonons, so the emission peaks at 0.85 eV. Of that relaxation, 0.12 eV is the correction for the cell's size, mostly for the ions' polarisation beyond it. The motion and its forces are only those within the cell. By the forces that set off that motion, the phonons' mean energy is 40 meV, and so the Huang–Rhys factor is 16. That makes the band 0.38 eV wide at half its height in the cold, and 0.47 eV at 300 K. The two states' parabolas cross 0.27 eV up, which is the classical barrier to capture without light. Any error in HSE06's gap passes into these energies. This capture is at the level (0/−1), 0.83 eV above the valence-band top and 1.49 eV below the conduction-band bottom. That isn't among the levels above, since the state at a charge of 0 misses being stable by 0.21 eV where it comes nearest. In that state the hole traps itself. 27% of its orbital is on one H, with 32% in all on two Te nearby. The H's 2 bonds to Ca, of 2.40 Å, lengthen by 0.10 Å, and its 2 bonds to Sr, of 2.55 Å, lengthen by between 0.14 and 0.51 Å. The H moves 0.32 Å relative to those neighbours.", "With the Fermi level at the valence-band top, the formation energy is 2.36 eV at a charge of 0. By these runs that charge is never stable."]}, "run_times": {"this_property": ["Our DFT code, r²SCAN single point, 2 runs (6 atoms): 6 s (48 k-points) and 11 s (192 k-points) on 4 vCPUs (AMD EPYC).", "Our DFT code, r²SCAN single point with band energies, 3 runs (6 atoms, 48 k-points): from 11 s (bands at 18 k-points) to 15 s (bands at 38 k-points) on 4 vCPUs (AMD EPYC), summing to 39 s.", "Our DFT code, HSE06 single point with band energies (6 atoms, 48 k-points, bands at 2 k-points): 47 s on 16 vCPUs (Intel Xeon).", "Our DFT code, r²SCAN single point with band energies (6 atoms, 135 k-points, bands at 4 k-points): 7 s on 4 vCPUs (Intel Xeon).", "Our DFT code, r²SCAN DFPT Γ-point phonons, permittivity and Born charges with their ground state (6 atoms, 72 k-points, further k-points of its own for the field's response): 32 s on 16 vCPUs (Intel Xeon).", "pydefect, finite-size charge corrections, 20 runs: 1 to 3 s each on 4 vCPUs (AMD EPYC), summing to 44 s.", "Its runs, timed or not, include those on the perfect crystal, and any on an element, but not those behind its hull of competing phases."]}}